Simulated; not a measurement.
{"formula": "RuB2", "space_group": "Pmmn", "property": "phonon spectrum", "method": {"name": "harmonic phonons by finite displacements in r²SCAN", "program": "The DFT code for the forces and phonopy 4.13 for the interpolation, with our own scripts for the force constants and sums", "known_error": "In our tests on crystals that r²SCAN makes metals without moments, the entropy at 298 K was typically 2% from the measured one and at worst 13% too low (13 crystals), the highest optical frequency at Γ, without any longitudinal shift, typically 4% and at worst 14% (14), and the zone's boundary wasn't tested."}, "notes": ["The force constants are from frozen waves at 9 distinct wavevectors, on a superlattice that is at least 9 Å across.", "The electrons are smeared by 0.15 eV, which weakens any anomaly that comes from the Fermi surface.", "On a superlattice under 10 Å across the displacements may be off by 5% or more, since it has few of the long waves on which they rest.", "The sums over the modes are given whether or not the crystal survives to each temperature, and leave out anharmonicity, thermal expansion and the electrons' part.", "The k-points can move a metal's low modes far: in our tests a denser mesh raised one by half in one metal, and made a large imaginary one real in another.", "An instability that the Fermi surface causes between the calculated wavevectors could be missed, as could a weak one to a uniform strain.", "The Debye temperature is that of a Debye spectrum with the same mean frequency, and can lie far from the usual one, which rests on the sound waves.", "The dispersion's lines are in the reciprocal axes of the conventional cell, and run from Γ up to the wave that doubles the primitive cell. A point with * is interpolated, which is least sure for the lowest branches, and can make a real mode imaginary. On a superlattice under 10 Å across, a low mode with * can be off by half or more, as one was in our test of HfVGe.", "Wavevectors q are in the reciprocal axes of the conventional cell."], "caution": "The crystal's structure or ground state is in some doubt; see the notes after the results.", "values": {"has_imaginary_modes": false, "highest_frequency_cm-1": 829, "optical_frequencies_at_gamma_cm-1": [138, 206, 279, 424, 432, 459, 554, 571, 627, 652, 656, 661, 697, 699, 829], "frequencies_at_zone_boundary_cm-1": {"q = (0, 0, 1/2)": [98, 167, 180, 206, 233, 272, 409, 416, 465, 584, 598, 615, 616, 643, 656, 684, 754, 823], "q = (0, 1/2, 1/2)": [128, 128, 185, 185, 260, 260, 438, 438, 495, 495, 612, 612, 657, 657, 686, 686, 743, 743], "q = (0, 1/2, 0)": [131, 131, 157, 157, 240, 240, 439, 439, 488, 488, 628, 628, 629, 629, 686, 686, 722, 722], "q = (1/2, 1/2, 0)": [151, 151, 238, 238, 257, 257, 456, 456, 555, 555, 642, 642, 670, 670, 680, 680, 708, 708], "q = (1/2, 0, 1/2)": [167, 167, 248, 248, 279, 279, 471, 471, 510, 510, 582, 582, 669, 669, 717, 717, 757, 757], "q = (1/2, 0, 0)": [205, 205, 230, 230, 272, 272, 473, 473, 538, 538, 602, 602, 675, 675, 694, 694, 723, 723], "q = (1/2, 1/2, 1/2)": [217, 217, 261, 261, 281, 281, 438, 438, 547, 547, 613, 613, 685, 685, 686, 686, 756, 756]}, "dispersion_cm-1": {"(ζ, 0, 0)": {"ζ = 0": [0, 0, 0, 138, 206, 279, 424, 432, 459, 554, 571, 627, 652, 656, 661, 697, 699, 829], "ζ = 1/8*": [48, 66, 109, 166, 213, 276, 427, 448, 471, 554, 555, 623, 656, 661, 669, 691, 699, 816], "ζ = 1/4*": [118, 124, 195, 216, 225, 268, 437, 485, 489, 535, 562, 616, 662, 666, 681, 687, 701, 784], "ζ = 3/8*": [170, 184, 224, 246, 258, 260, 454, 488, 522, 534, 585, 610, 662, 680, 691, 698, 700, 749], "ζ = 1/2": [205, 205, 230, 230, 272, 272, 473, 473, 538, 538, 602, 602, 675, 675, 694, 694, 723, 723]}, "(0, ζ, 0)": {"ζ = 0": [0, 0, 0, 138, 206, 279, 424, 432, 459, 554, 571, 627, 652, 656, 661, 697, 699, 829], "ζ = 1/8*": [42, 46, 76, 140, 211, 271, 430, 432, 457, 542, 583, 627, 648, 653, 659, 699, 704, 818], "ζ = 1/4*": [80, 90, 138, 142, 223, 253, 433, 445, 452, 525, 599, 625, 644, 646, 655, 703, 713, 785], "ζ = 3/8*": [111, 127, 140, 167, 235, 240, 435, 445, 466, 507, 614, 625, 636, 639, 659, 706, 719, 742], "ζ = 1/2": [131, 131, 157, 157, 240, 240, 439, 439, 488, 488, 628, 628, 629, 629, 686, 686, 722, 722]}, "(0, 0, ζ)": {"ζ = 0": [0, 0, 0, 138, 206, 279, 424, 432, 459, 554, 571, 627, 652, 656, 661, 697, 699, 829], "ζ = 1/8*": [41, 60, 93, 142, 208, 279, 422, 429, 459, 558, 574, 623, 651, 651, 668, 691, 706, 829], "ζ = 1/4*": [74, 112, 154, 168, 211, 277, 418, 422, 461, 568, 586, 613, 636, 649, 677, 678, 725, 827], "ζ = 3/8*": [92, 150, 171, 209, 216, 274, 413, 416, 464, 579, 603, 605, 622, 645, 662, 683, 745, 824], "ζ = 1/2": [98, 167, 180, 206, 233, 272, 409, 416, 465, 584, 598, 615, 616, 643, 656, 684, 754, 823]}}, "density_of_states": {"bin_width_cm-1": 50, "percent_of_modes": [0, 1, 4, 10, 11, 8, 0, 0, 6, 8, 7, 4, 10, 20, 8, 3, 1]}, "mean_frequency_cm-1": 475, "mean_frequency_by_element_cm-1": {"Ru": 222, "B": 601}, "debye_temperature_of_the_mean_frequency_K": 911, "widest_gap_cm-1": 128, "branch_groups": [{"branches": 6, "range_cm-1": [0, 281], "kinetic_energy_percent": {"Ru": 95}}, {"branches": 12, "range_cm-1": [409, 829], "kinetic_energy_percent": {"B": 98}}], "zero_point_energy_meV_per_atom": 88.4, "vibrational_free_energy_meV_per_atom": {"50 K": 88, "100 K": 88, "200 K": 83, "298 K": 72, "600 K": 9, "1000 K": -127}, "vibrational_entropy_J_per_K_mol_atoms": {"50 K": 0.4, "100 K": 2.2, "200 K": 7.5, "298 K": 13.0, "600 K": 26.6, "1000 K": 38.4}, "isochoric_heat_capacity_J_per_K_mol_atoms": {"50 K": 1.1, "100 K": 4.6, "200 K": 11.3, "298 K": 16.2, "600 K": 22.1, "1000 K": 23.8}, "isochoric_specific_heat_at_298_K_J_per_g_K": 0.395, "mean_on_site_force_constant_N_per_m": {"Ru": 344, "B": 240}, "rms_displacement_along_one_axis_at_298_K_Å": {"Ru": 0.048, "B": 0.061}, "rms_displacement_along_one_axis_at_0_K_Å": {"Ru": 0.029, "B": 0.053}, "rms_displacement_by_axis_at_298_K_Å": {"Ru": {"a": 0.051, "b": 0.049, "c": 0.042}, "B": {"a": 0.064, "b": 0.06, "c": 0.06}}}, "measured": ["Measured: Debye temperature 720 K (orthorhombic layered, puckered boron honeycomb, calorimetric, low-temperature heat capacity).", "Measured: Debye temperature 701 K (orthorhombic, ceramic, calorimetric, heat capacity)."], "structure": {"origin_choice": 2, "cell": {"a": 2.867, "b": 4.644, "c": 4.038}, "sites": [["Ru", "2a", 0.25, 0.25, 0.1532], ["B", "4e", 0.25, 0.054, 0.6374]], "relaxed_in": "r²SCAN", "starting_structure": "a measured one from the Crystallography Open Database"}, "ground_state": {"method": "r²SCAN", "program": "dft", "energy_above_hull_meV_per_atom": 0, "magnetic_order": "none"}, "notes_on_the_results": {"notes": ["The zone's boundary is listed only where a wave doubles the cell. The softest mode there has 92% of its kinetic energy on Ru, and moves the atoms mostly along a. Ru moves furthest.", "The remaining notes are on the crystal's structure and ground state.", "Learned potentials relaxed some other structures of this formula and put them higher, and DFT didn't calculate them, so one may still be lower."]}, "run_times": {"this_property": ["r²SCAN single point (6 atoms, 1,680 k-points): 12 s on 4 vCPUs (Intel Xeon).", "r²SCAN single point, 36 runs: from 16 s (6 atoms, 1,680 k-points) to 89 s (24 atoms, 420 k-points) on 16 vCPUs, summing to 26 min.", "phonopy, phonon spectrum and thermal properties from given force constants (6 atoms): 2 s on 4 vCPUs (Intel Xeon).", "phonopy, phonon density of states from given force constants (6 atoms): 1 s on 4 vCPUs (Intel Xeon).", "phonopy, phonon dispersion from given force constants (6 atoms): 1 s on 4 vCPUs (Intel Xeon).", "Together these used 6.9 vCPU-hours."]}}